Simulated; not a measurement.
{"step": "Ru(C2H5)Cp(CO)2* → Ru(C2H5)Cp(CO)* + CO*", "covered_by": "NH*, 15 in the cell, or 8.9 a nm²", "abbreviations": {"Cp": "cyclopentadienyl, C5H5"}, "face": "Ru(10-15)", "about": "Part of a network of reactions for the thermal atomic layer deposition of Ru on itself. The slab was cut from the crystal at rev-vdW-DF2's lattice (a = 2.711, c = 4.276 Å), and is 7.2 Å thick, with its lowest 50% of atoms held. It has narrow (0001) terraces, between steps of both close-packed sorts. In rev-vdW-DF2's tests of this slab with Cl, CO and an adatom, a finer k-mesh than the energies' moved an energy of adsorption by up to 0.01 eV (0.6%), a wider cell (where the site was the same) by 0.01 eV (0.6%), and more held layers by 0.13 eV (7.0%), where the percentages are of those energies' mean size.", "method": "Plane-wave PAW DFT in our DFT code. rev-vdW-DF2 made the structures and vibrations, from starts that learned potentials proposed, and r²SCAN+rVV10, optB88-vdW and RPBE are single points on those structures. optB88-vdW is close kin to rev-vdW-DF2, so their agreement shows little. RPBE has no dispersion, so it binds large fragments too weakly, to the slab and to each other. A star marks what is adsorbed. Energies are electronic, with no zero-point energy unless they say so. PET-MAD ran with D3 dispersion. The slab is Ru100, with its lowest 50 atoms held, in a cell of 1.69 nm² by 25 Å, with a dipole correction. Its k-mesh is 2×2 shifted for structures and 2×2 shifted for energies, which are extrapolated from a Gaussian smearing of 0.2 eV. Each energy had a search for lower electronic states. rev-vdW-DF2's also tested for a magnet, and the other methods have spin only where it found one. In a bond or a structure the slab's atoms are marked (s) and the layer's (l), and z is from the slab's highest atom under the layer alone. Atoms count as bonded within 1.22 times the sum of their covalent radii plus 0.1 Å, and hollows of different stacking aren't told apart. Wavenumbers are with the slab held still, so by the reduced mass the stretch of a bond to one of its atoms is too low, by up to about half where that atom is much the lighter. The layer is held still too, so the stretch of a heavy atom's bond to one of its light atoms can be several times too low. The layer's copies are spectators, and whatever the equation names is added to them. Every structure has that same count, which stay whole on the slab but are arranged anew, and its energy is taken against the layer alone, as its own search arranged it, which needn't be the lowest way. What is added can squeeze the spectators into the rest of a small cell, which can cost more than on a wide face at this coverage. Only a metal atom that is added, bare or in a complex, may bond to spectators, and not if one of its ligands is their like. Any other bond to one counts as another species, and so as another step. Whether such a layer would form, or last at a process's temperature, isn't tested here. Each reactant and product is at its lowest found, in a cell of its own with the whole layer. But Ru(C2H5)Cp(CO)2* was sought by landing the free molecule, so a lower form may lie behind a barrier. A path may pass through such a form, and the values still count from the given one.", "the_layer_alone_in_rev-vdW-DF2": {"copies_by_their_bonds": {"N to 3 Ru": 11, "N to 2 Ru": 2, "N to 4 Ru": 2}}, "search": "The learned potential PET-MAD began 18 scans and 40 guesses with the bonds half made, tried tops in 64 further arrangements of the spectators, and refined the lowest. DFT tried 2 of its lowest paths, and a lower one may exist. Moves between sites, of the spectators too, are taken to be faster than the step.", "known_errors": ["Against 15 barriers of small molecules on Ru, Rh, Ir and NiAl, derived from measurements (three are those of functionals that match molecular beams, one of them RPBE), the mean absolute error was 0.41 eV (46% of the mean size) in rev-vdW-DF2, 0.50 (55%) in r²SCAN+rVV10, 0.35 (39%) in optB88-vdW and 0.16 (18%) in RPBE. On average rev-vdW-DF2 put the 7 from the gas 0.56 eV (77%) too low, the 5 splittings on the surface 0.29 eV (31%) too low and the 3 recombinations 0.28 eV (22%) too high. In rev-vdW-DF2, 29 differences between them of over 0.2 eV (0.87 on average) were 58% off, and 86% had the right sign. So rev-vdW-DF2 missed our pass mark (0.2 eV and 25%, with differences under 50% off and 85% right in sign). RPBE met it. Trends between faces are barely tested. No measured case had a halogen, a precursor or a large ligand, or was on Mo or a silicide.", "In all 26 whole reactions that were checked against tabulated enthalpies (of metal halides, carbonyls and RuO₄), all four methods put the way from the gaseous precursor to the film too far uphill, by a mean 1.6 to 1.9 eV a molecule (47% to 57% of the mean size). Their spread doesn't show this error, and how it's shared among the steps is unknown.", "That check is of clean faces. Among spectators only two values were checked, water's binding among O on Ru and CO's barrier to burning among O on Rh (with 0.44 of a layer, against the measured 0.5), and the mean absolute error was 0.18 eV (20% of the mean size) in rev-vdW-DF2, 0.33 (37%) in r²SCAN+rVV10, 0.18 (21%) in optB88-vdW and 0.27 (30%) in RPBE. These are too few for a pass.", "A lower arrangement may exist. A fragment that is no step's reactant has seldom had such a start.", "Of 161 random states and tops on covered faces, a search twice as long from another seed found one lower by over 0.1 eV for 29 (18%), by 1.12 eV at most, and only a higher one for 25. It found one for 1 of the 2 that had none.", "In 14 random cases with no spin in the narrower cells, VASP's r²SCAN+rVV10 gave the saddles' heights over their two ends within 0.008 eV of this program's on average (1.0% of their mean size), and 0.04 eV at worst."], "outcome": "The top is a saddle that was converged on DFT's forces, with a negative curvature along its mode. DFT relaxations from its two sides gave the structures before and after it. Those could stop at 0.05 eV/Å, so either may be a shelf and no true minimum.", "top_above_the_reactants_eV": {"covered": {"rev-vdW-DF2": 0.49, "r²SCAN+rVV10": 0.56, "optB88-vdW": 0.37, "RPBE": 0.27, "range": "0.29 eV, 69% of their mean size (0.19 eV without RPBE)"}}, "top_above_the_free_molecule_eV": {"covered": {"rev-vdW-DF2": -1.14, "r²SCAN+rVV10": -1.49, "optB88-vdW": -1.18, "RPBE": 1.6, "range": "3.09 eV, 228% of their mean size (0.35 eV without RPBE)", "signs": "differ, but only by RPBE's"}, "clean": {"rev-vdW-DF2": -3.19, "r²SCAN+rVV10": -3.74, "optB88-vdW": -3.13, "RPBE": -0.68}}, "rise_of_the_top_from_the_clean_face_eV": {"rev-vdW-DF2": 2.04, "r²SCAN+rVV10": 2.24, "optB88-vdW": 1.95, "RPBE": 2.28, "range": "0.33 eV, 16% of their mean size (0.29 eV without RPBE)", "signs": "agree"}, "entrance": "PET-MAD pressed the molecule through the layer onto the slab and lifted it off in several ways, and DFT relaxed only the highest point of the lowest one or two, with the height of its centre held and springs that keep its bonds from stretching far, which can raise it. A point whose layer then moved by over 0.8 Å is passed over, so the easiest way in may be lower. It lay 3.9 Å from the slab, and at -0.23 eV against the free molecule in rev-vdW-DF2. So no clear barrier over the gas was seen, but the potential may hide one further in.", "rates": {"about": "By transition-state theory, at kT/h over the highest in free energy of the top and the two sides, with no tunnelling, diffusion or count of equivalent paths. Where two fragments meet, a constant is per site, and is to be multiplied by both coverages. The adsorbate's atoms vibrate harmonically on a rigid slab, with imaginary modes and those under 50 cm⁻¹ raised to that, which understates the entropy of what is loosely bound. They leave out the layer's own vibrations and the entropy of its arrangements. The products apart have no energy here, so no rise to them is counted.", "°C": [200, 300, 400], "forward": {"rev-vdW-DF2_zero_point_change_to_the_top_eV": -0.05, "rev-vdW-DF2_prefactor_over_the_top_at_300_°C_per_s": "1.6e+13", "log10_rate_constant_per_s": {"rev-vdW-DF2": [8.5, 9.4, 10.0], "r²SCAN+rVV10": [7.7, 8.8, 9.5], "optB88-vdW": [9.7, 10.4, 10.9], "RPBE": [10.8, 11.3, 11.6], "range": [3.1, 2.5, 2.1], "range_without_RPBE": [2.0, 1.6, 1.4]}}, "from_the_gas": {"about": "Of an ideal gas that is trapped at every collision, and then either leaves or takes this step, on 15 sites a nm². It assumes a free way to where the path begins, which may be a ready hole in the layer, so the real chance may be orders of magnitude lower.", "collisions_per_site_and_s_at_10_Pa": [5100.0, 4600.0, 4300.0], "log10_chance_per_collision_if_the_way_in_is_free": {"rev-vdW-DF2": [0.0, 0.0, 0.0], "r²SCAN+rVV10": [0.0, 0.0, 0.0], "optB88-vdW": [0.0, 0.0, 0.0], "RPBE": [-23.7, -20.7, -18.5], "range": [23.7, 20.7, 18.5], "range_without_RPBE": [0.0, 0.0, 0.0]}}}, "in_rev-vdW-DF2": {"apart": {"Ru(C2H5)Cp(CO)2*": "Ru to 2 Ru; C to 1 Ru; C to 3 Ru; O to 1 Ru"}, "along_the_path": {"before": {"eV_against_the_top_on_the_structures_mesh": -0.46, "parting_Ru1–C19_Å": 2.01, "bonded": "Ru to 2 Ru; C to 1 Ru; C to 3 Ru; O to 1 Ru"}, "top": {"eV_against_the_top_on_the_structures_mesh": 0.0, "parting_Ru1–C19_Å": 2.78, "bonded": "Ru to 2 Ru; C to 2 Ru; C to 3 Ru; O to 1 Ru"}, "after": {"eV_against_the_top_on_the_structures_mesh": -0.01, "parting_Ru1–C19_Å": 2.96, "bonded": "Ru to 2 Ru; C to 2 Ru (×2); O to 1 Ru"}}, "at_the_top": {"bonds_to_the_slab_Å": {"Ru1–Ru(s)": [2.67, 2.85], "C19–Ru(s)": [1.97, 2.23], "C21–Ru(s)": [2.19, 2.42, 2.5], "O22–Ru(s)": [2.19]}, "own_bonds_Å": {"Ru1–C2": 2.18, "C2–C5": 1.52, "Ru1–C9": 2.26, "Ru1–C11": 2.24, "C9–C11": 1.42, "Ru1–C13": 2.28, "C11–C13": 1.44, "Ru1–C15": 2.29, "C13–C15": 1.42, "Ru1–C17": 2.27, "C9–C17": 1.44, "C15–C17": 1.43, "C19–O20": 1.2, "Ru1–C21": 1.87, "C21–O22": 1.25}, "bader_charge_e": -0.99, "bader_charges_e": {"Ru1": 0.62, "C2": -0.13, "C5": 0.03, "C9": -0.1, "C11": -0.09, "C13": -0.1, "C15": -0.1, "C17": -0.13, "C19": 0.67, "O20": -1.15, "C21": 0.48, "O22": -1.14}, "work_function_eV": {"the_layer_alone": 3.31, "with_it": 3.68}, "wavenumbers_cm-1": "118i 51 68 85 87 101 103 126 137 147 176 195 235 249 270 276 302 312 345 357 409 422 462 469 556 569 571 657 728 783 794 810 819 845 874 923 961 982 1001 1006 1041 1048 1104 1152 1228 1241 1335 1345 1352 1394 1415 1416 1440 1446 1471 1687 2881 2931 2961 2983 3007 3107 3136 3149 3164 3184", "to_the_nearest_spectators_Å": ["H16–H(l) 1.86", "O22–H(l) 1.98", "H16–H(l) 2.01"], "structure_Å": "Ru1 0.00 0.00 2.46; C2 1.93 -0.57 3.31; H3 2.26 0.29 3.90; H4 2.62 -0.67 2.47; C5 1.96 -1.84 4.15; H6 1.57 -2.72 3.60; H7 1.37 -1.76 5.08; H8 2.99 -2.08 4.46; C9 -1.15 1.33 3.88; H10 -0.92 2.39 4.01; C11 -0.59 0.25 4.61; H12 0.15 0.34 5.40; C13 -1.19 -0.97 4.14; H14 -0.97 -1.98 4.49; C15 -2.11 -0.63 3.11; H16 -2.69 -1.34 2.53; C17 -2.08 0.79 2.93; H18 -2.66 1.36 2.20; C19 0.20 -2.51 1.28; O20 -0.44 -3.17 2.04; C21 1.17 1.00 1.39; O22 2.26 1.58 1.26; Ru(s) -0.51 1.43 0.05; Ru(s) 0.52 -1.01 0.05; Ru(s) 1.85 -3.37 0.07; Ru(s) 1.93 1.26 -0.88; H(l) -2.88 -2.94 1.61; H(l) 4.00 2.44 0.87; H(l) -4.32 -0.43 1.76"}}, "notes": ["Ru(C2H5)Cp(CO)2* is bound differently on the clean face (Ru to 4 Ru; C to 1 Ru (×4); O to 1 Ru (×2); C to 3 Ru), so the two faces' values are of unlike states.", "In RPBE the reactant lies above the free molecule at this structure, so barriers and rates from that state mean little there."], "run_times": ["a search for a fragment's layers with the learned potential PET-MAD (170 atoms): 4,888 s on 16 vCPUs (AMD EPYC).", "anneals by molecular dynamics, and relaxations with a learned potential, and not DFT (130 atoms): 36 s on one shared H100.", "relaxations with a learned potential, and not DFT (130 atoms): 1 s on one shared H100.", "rev-vdW-DF2 relaxation of a slab in our DFT code, 4 runs (130 atoms): 143 to 229 s each on 16 vCPUs (AMD EPYC).", "rev-vdW-DF2 single point on a slab in our DFT code, with a search for lower electronic states, 4 runs (130 to 152 atoms): 70 to 779 s each on 16 vCPUs (AMD EPYC).", "a search for a fragment's poses with the learned potential PET-MAD (122 atoms): 2,779 s on 16 vCPUs (AMD EPYC).", "a search for a step's saddles with the learned potential PET-MAD, 2 runs (122 to 152 atoms): 951 to 2,505 s each on 16 vCPUs (AMD EPYC, Intel Xeon).", "a search for a fragment's poses among spectators with the learned potential PET-MAD (152 atoms): 1,958 s on 16 vCPUs (AMD EPYC).", "rev-vdW-DF2 search for a saddle and its ends in our DFT code, with the learned potential PET-MAD choosing the steps (152 atoms): 1,863 s on 16 vCPUs (AMD EPYC).", "r²SCAN+rVV10 single point on a slab in our DFT code, with a search for lower electronic states, 2 runs (130 to 152 atoms): 353 to 391 s each on 16 vCPUs (AMD EPYC).", "optB88-vdW single point on a slab in our DFT code, with a search for lower electronic states, 2 runs (130 to 152 atoms): 79 to 265 s each on 16 vCPUs (AMD EPYC, Intel Xeon).", "RPBE single point on a slab in our DFT code, with a search for lower electronic states, 2 runs (130 to 152 atoms): 73 to 90 s each on 16 vCPUs (AMD EPYC, Intel Xeon).", "rev-vdW-DF2 force constants of an adsorbate by finite differences in our DFT code, 4 runs (152 atoms): 1,201 to 2,466 s each on 16 vCPUs (AMD EPYC, Intel Xeon)."]}